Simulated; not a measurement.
{"formula": "AgAu3Al", "space_group": "P2_1/c", "property": "electric field gradients and quadrupole couplings", "method": {"name": "r²SCAN", "program": "dft", "known_error": "These runs use's own PAW data, which differ from the ground state's."}, "notes": ["The gradients are for atoms at rest. Vzz is the tensor's principal value of largest size. A coupling is the size of eQVzz/h, for the isotope's tabulated quadrupole moment Q (Stone, IAEA, INDC(NDS)-0833, 2021). A site's number counts its element's sites in the structure's order.", "Spin–orbit coupling is left out, which can move the gradients at and beside Au. In our tests it moved some heavy elements' by next to nothing, and Bi's in Bi₂Se₃ by over half."], "caution": "Some of these results are doubtful; see the notes after them.", "structure": {"cell": {"a": 7.216, "b": 6.556, "c": 8.02, "beta": 110.16}, "sites": [["Ag", "4e", 0.2148, 0.0211, 0.2307], ["Au", "4e", 0.0657, 0.694, 0.9851], ["Au", "4e", 0.2024, 0.051, 0.8625], ["Au", "4e", 0.3807, 0.1057, 0.6041], ["Al", "4e", 0.4349, 0.708, 0.5722]], "relaxed_in": "r²SCAN", "starting_structure": "a calculated one from the Alexandria database"}, "values": {"sites": {"Ag": {"Vzz_1e21_V_per_m2": -2.5, "asymmetry": 0.46}, "Au1": {"Vzz_1e21_V_per_m2": -12.3, "asymmetry": 0.65, "Vzz_axis": "towards a neighbouring Au", "isotope": "197Au", "quadrupole_coupling_size_MHz": 163, "highest_NQR_line_MHz": 86.9}, "Au2": {"Vzz_1e21_V_per_m2": -14.0, "asymmetry": 0.83, "Vzz_axis": "at 61° to its shortest bond (to Al)", "isotope": "197Au", "quadrupole_coupling_size_MHz": 185, "highest_NQR_line_MHz": 103}, "Au3": {"Vzz_1e21_V_per_m2": 10.5, "asymmetry": 0.5, "Vzz_axis": "towards a neighbouring Al", "isotope": "197Au", "quadrupole_coupling_size_MHz": 138, "highest_NQR_line_MHz": 72.0}, "Al": {"Vzz_1e21_V_per_m2": 1.76, "asymmetry": 0.93, "isotope": "27Al", "quadrupole_coupling_size_MHz": 6.24, "highest_NQR_line_MHz": 1.67}}}, "ground_state": {"method": "r²SCAN", "program": "dft", "energy_above_hull_meV_per_atom": 52, "magnetic_order": "none"}, "notes_on_the_results": {"notes": ["By Löwdin's projections in the DFT code, Au1's d orbitals hold 9.74 electrons, and dxy + dx²−y² − (dxz + dyz)/2 − dz² is +0.03, with z along the axis of Vzz; Au2's d orbitals hold 9.71 electrons, and dxy + dx²−y² − (dxz + dyz)/2 − dz² is +0.02, with z along the axis of Vzz; Au3's d orbitals hold 9.67 electrons, and dxy + dx²−y² − (dxz + dyz)/2 − dz² is 0.00, with z along the axis of Vzz. These counts move charge from anions to cations, so they compare only between sites with like neighbours, and to about 0.03 electron. A positive imbalance makes Vzz more positive, but uneven p orbitals, which aren't counted, often outweigh it.", "The gradient at Au1, Au2 and Au3 is less sure than the known error says. Those of linear gold(I) were 11 to 38% too small, and those of square-planar gold(III) up to 1.9 mm/s off, most of all where the measured one is near zero.", "At Ag and Al, a coarser mesh of k-points may change the gradient by up to a quarter, or by 0.04 × 10²¹ V/m² where it is small.", "Where the asymmetry is near 1, Vzz's sign and axis say little."]}, "run_times": {"this_property": ["r²SCAN single point with electric field gradients (20 atoms, 560 k-points): 92 s on 16 vCPUs (Intel Xeon).", "r²SCAN single point with electric field gradients on a coarser k-mesh as a check (20 atoms, 256 k-points): 5.0 min on 4 vCPUs (Intel Xeon).", "r²SCAN single point (20 atoms, 256 k-points): 47 s on 16 vCPUs (Intel Xeon).", "Together these used 57 vCPU-minutes."]}}